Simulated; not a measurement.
{"formula": "BaBiO2Cl", "space_group": "Cmcm", "property": "Seebeck coefficient against doping and temperature", "of": {"carriers": "holes"}, "method": {"name": "Boltzmann equation at a constant relaxation time, on r²SCAN's bands with spin–orbit coupling", "program": "The DFT code and BoltzTraP2 26.3.1", "known_error": "In our only tests with gaps over 1 eV in r²SCAN, on three oxides and TiCoSb, whose gaps reach 2.2 eV, it fell short of all 14 measured coefficients, typically by a third."}, "notes": ["BoltzTraP2 interpolated the bands from 266 k-points that symmetry leaves distinct, and misses further points near the edges by about 1 meV.", "Each mass is that of one parabolic band with as many holes and the same conductivity or Seebeck coefficient.", "While one sign of carrier conducts, the coefficient depends on how the relaxation time changes with energy, and not on its length. The second set of values has scattering in proportion to the density of states, which in doped crystals missed measurements by more, nearly always falling short, and sometimes had the wrong sign.", "The highest power factor is sought among the dopings of 10¹⁷ to 10²¹ per cm³ that give the coefficient the carriers' own sign, and leave the Fermi level within 0.5 eV of the gap.", "Doping only moves the Fermi level in the static crystal's bands, which is crude at 10²¹ per cm³. Phonon drag and polarons are left out, and whether the crystal can be so doped or so heated isn't calculated.", "The remaining notes are on the crystal's structure and ground state.", "With spin–orbit coupling a gap in r²SCAN is usually too narrow, so it needn't be nearer the real one than the gap without."], "caution": "Some of these results are doubtful; see the notes after them.", "values": {"net_doping_per_cm3": [1e+18, 1e+19, 1e+20, 1e+21], "seebeck_coefficient_microvolt_per_K": {"300 K": [680, 482, 283, 89], "600 K": [734, 536, 337, 138], "900 K": [764, 565, 367, 167]}, "seebeck_coefficient_with_scattering_by_density_of_states_microvolt_per_K": {"300 K": [679, 481, 283, 87], "600 K": [729, 530, 331, 130], "900 K": [755, 556, 358, 157]}, "seebeck_coefficient_by_axis_microvolt_per_K": {"a": {"300 K": [672, 474, 275, 79], "600 K": [718, 520, 321, 118], "900 K": [739, 541, 342, 137]}, "b": {"300 K": [691, 493, 295, 105], "600 K": [754, 556, 358, 160], "900 K": [784, 586, 387, 187]}, "c": {"300 K": [698, 499, 301, 106], "600 K": [760, 561, 363, 166], "900 K": [796, 598, 400, 202]}}, "conductivity_over_relaxation_time_1e18_per_ohm_m_s": {"300 K": [0.0096, 0.096, 0.96, 9.4], "600 K": [0.0093, 0.093, 0.93, 9.0], "900 K": [0.0087, 0.087, 0.87, 8.3]}, "conductivity_over_relaxation_time_by_axis_1e18_per_ohm_m_s": {"a": {"300 K": [0.019, 0.19, 1.9, 18], "600 K": [0.017, 0.17, 1.7, 15], "900 K": [0.015, 0.15, 1.5, 13]}, "b": {"300 K": [0.00071, 0.0071, 0.071, 0.78], "600 K": [0.00078, 0.0078, 0.078, 0.83], "900 K": [0.00081, 0.0081, 0.081, 0.83]}, "c": {"300 K": [0.0086, 0.086, 0.88, 10], "600 K": [0.0099, 0.099, 0.99, 11], "900 K": [0.011, 0.11, 1.1, 11]}}, "fermi_level_below_the_valence_band_top_eV": {"300 K": [-0.15, -0.09, -0.03, 0.07], "600 K": [-0.34, -0.22, -0.1, 0.05], "900 K": [-0.54, -0.37, -0.18, 0.03]}, "conductivity_mass_in_electron_masses": {"300 K": [2.9, 2.9, 2.9, 3.0], "600 K": [3.0, 3.0, 3.0, 3.1], "900 K": [3.2, 3.2, 3.2, 3.4]}, "seebeck_mass_in_electron_masses": {"300 K": [4.2, 4.2, 4.1, 3.1], "600 K": [3.2, 3.2, 3.2, 2.7], "900 K": [2.7, 2.7, 2.7, 2.4]}, "highest_power_factor_over_relaxation_time_1e10_W_per_m_K2_s": {"300 K": 10, "600 K": 18, "900 K": 24}, "doping_at_that_power_factor_per_cm3": {"300 K": 4e+20, "600 K": 7e+20, "900 K": 9e+20}, "seebeck_coefficient_at_that_power_factor_microvolt_per_K": {"300 K": 170, "600 K": 174, "900 K": 181}, "gap_of_these_bands_eV": 3.39}, "structure": {"cell": {"a": 5.919, "b": 13.066, "c": 5.712}, "sites": [["Ba", "4c", 0, 0.1186, 0.25], ["Bi", "4c", 0, 0.4244, 0.25], ["O", "8e", 0.2743, 0, 0], ["Cl", "4c", 0, 0.7535, 0.25]], "relaxed_in": "r²SCAN", "starting_structure": "a calculated one from the Materials Project"}, "ground_state": {"method": "r²SCAN", "program": "dft", "energy_above_hull_meV_per_atom": 0, "magnetic_order": "none"}, "notes_on_the_results": {"notes": ["The bands have a gap of 3.39 eV, against a gap of 3.70 eV without spin–orbit coupling.", "Within 0.3 eV of their top, the valence bands have maxima at the zone-boundary point k = (0.5, 0.5, 0) (one valley). Here k is in the reciprocal axes of the conventional cell. Valleys with a barrier of under 15 meV between them count as one.", "The values without an axis are for grains of all orientations side by side. It can conduct under 5% as well along b as it does at best, so the coefficient there is of little use.", "The remaining notes are on the crystal's structure and ground state.", "Without spin–orbit coupling, a wide gap in r²SCAN of an oxide of Bi is typically within about 10% of the measured edge of absorption."]}, "run_times": {"this_property": ["r²SCAN+SOC single point with band energies, 3 runs (10 atoms, 48 k-points): from 10 s (bands at 42 k-points) to 31 s (bands at 110 k-points) on 16 vCPUs (AMD EPYC), summing to 70 s.", "BoltzTraP2, band interpolation and Boltzmann transport (10 atoms, 8 bands, 266 irreducible k-points): 5 s on 4 vCPUs (AMD EPYC).", "BoltzTraP2, band interpolation and search for valleys (10 atoms, 8 bands, 266 irreducible k-points): 2 s on 4 vCPUs (AMD EPYC).", "Together these used 19 vCPU-minutes."]}}